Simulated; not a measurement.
{"formula": "YTe3", "space_group": "Cmcm", "property": "sound speeds, the Debye temperature, and rough estimates of the thermal conductivity", "method": {"name": "Christoffel's equation for sound, starting from the crystal as relaxed in r²SCAN+D3", "program": "dft", "run_in": "r²SCAN+D3", "by_quantity": ["Debye temperature, longitudinal speed of sound, transverse speed of sound: r²SCAN+D3, from the elastic constants"], "in_general": "The elastic constants, from strained cells in the ground state's own method, give the speeds and the Debye temperature. Cahill's model gives the conductivity of a glass, and Slack's formula a rough one for the crystal, with no scattering calculated and the anharmonicity guessed from Poisson's ratio. In our test on 51 measured crystals, with r²SCAN's elastic constants, Slack's was typically off by a factor of 2.6, either way. The ground state's own program gives the stresses. Our own scripts fit the elastic constants to them, and apply the published formulas."}, "caution": "Some of these results are doubtful; see the notes after them.", "values": {"longitudinal_sound_speed_of_a_polycrystal_in_km/s": 3.46, "shear_sound_speed_of_a_polycrystal_in_km/s": 1.94, "Debye_mean_of_the_sound_speeds_in_km/s": 2.06, "highest_sound_speed_in_any_direction_in_km/s": 4.65, "lowest_sound_speed_in_any_direction_in_km/s": 1.47, "acoustic_impedance_of_a_polycrystal_in_MRayl": 22.7, "Debye_temperature_from_the_elastic_constants_in_K": 197, "least_lattice_thermal_conductivity_at_300_K_by_Cahill's_model_in_W/(m_K)": 0.41, "lattice_thermal_conductivity_at_300_K_by_Slack's_formula_in_W/(m_K)": null}, "structure": {"cell": {"a": 4.265, "b": 25.72, "c": 4.357}, "sites": [["Y", "4c", 0, 0.1702, 0.25], ["Te", "4c", 0, 0.2941, 0.25], ["Te", "4c", 0, 0.5727, 0.25], ["Te", "4c", 0, 0.9272, 0.25]], "relaxed_in": "r²SCAN+D3", "starting_structure": "a calculated one from the Materials Project"}, "notes_on_the_results": {"notes": ["Sound, from the elastic constants by the DFT code's r²SCAN+D3: in a polycrystal 3.46 km/s lengthwise and 1.94 in shear, from a bulk modulus of 45.7 GPa, a shear modulus of 24.6 GPa and a density of 6.56 g/cm³. Its acoustic impedance is 22.7 MRayl.", "The three waves' speeds in km/s are 4.00, 2.86 and 1.52 along a; 3.00, 1.52 and 1.47 along b; 4.04, 2.86 and 1.47 along c. Over all directions they range from 1.47 to 4.65.", "Debye temperature: 197 K, from a mean speed of 2.06 km/s, which is over the single crystal's directions and weights the slowest waves most.", "Cahill's model gives 0.41 W/(m K) at 300 K for the conductivity that its lattice would have as a glass, which is roughly the least that it could have.", "In r²SCAN+D3 it is a metal, whose electrons carry and scatter heat, so Slack's estimate is left out.", "A strain moves atoms by up to 0.08 Å, so a constant may depend on the strain's size."]}, "run_times": {"this_calculation": ["r²SCAN+D3 relaxation in a fixed cell for the elastic constants, 7 runs (8 atoms, 16×16×16 k-mesh): from 2.0 min (3 steps) to 12 min (6 steps) on 16 vCPUs, summing to 48 min.", "r²SCAN+D3 single point for the elastic constants (8 atoms, 16×16×16 k-mesh): 33 s on 16 vCPUs (AMD EPYC).", "Together these used 13 vCPU-hours."]}}